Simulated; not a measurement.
{"film": "amorphous InGaZnO₄ of low density (4.75 g/cm³)", "defect": "an oxygen vacancy", "method": "Plane-wave PAW DFT in VASP 6.6.1, with the potentials In_d, Ga_d_GW, Zn, O and H, at 450 eV, in a periodic amorphous cell of about 72 metal atoms, made self-consistent at the one k-point (¼, ¼, ¼). Each run begins with a rough one in PBEsol, which in a charged cell gives a BRMIX warning, as it starts from neutral atoms. Every run is a single point at a structure that r²SCAN relaxed in our DFT code, in a cell that a learned potential had quenched. A defect's structure is a minimum from a search about one site. It needn't be the lowest there, nor its charge the stable one. The cell has one defect for about 100 O, and a uniform background cancels any charge. Its O are matched to the perfect film's by the least movement, which also names any vacant site, and a distance from the defect is from the nearest of that site and its H. The O K edge is the absorption of X-rays by one O's 1s electron, in the dipole approximation, as the mean of three polarisations. The cell is made self-consistent, without spin, with a whole 1s electron or half of one taken from that O and from the cell, in the meta-GGA r²SCAN or LAK. With that density held, the empty levels are found at four special k-points. A line's energy is its level, plus the cost in total energy of the whole hole in the same functional, plus one constant for each method, which puts crystalline ZnO's highest peak at 537.6 eV, the median of seven published spectra, which span 1.1 eV. Lines are Gaussians, 1 eV wide at half height, and there are no vibrations or excitations of a second electron. Everything is for 528 to 548 eV. The edge is where the cross-section first reaches 0.25 Mb, the mean energy is weighted by it, and a peak is a maximum that stands out by 3% of the highest. An initial-state shift is the depth of r²SCAN's 1s level with no hole, less the mean in the perfect cell. For that, the levels of the half of the atoms that lie furthest from the defect are aligned with the perfect cell's. The O is the hydroxyl's, or at a vacancy the one within 4 Å whose level the vacancy changes most, up or down. It's compared with the O at the same site of the perfect film. A film's spectrum would be the mean over all its O. In, Ga and Zn count as bonded to O within 2.65, 2.35 and 2.5 Å, and to H within 2.45, 2.2 and 2.25, and H to O within 1.3.", "film's_making": "The film is modelled by 8 cubic, periodic and stoichiometric cells of 168 atoms, with no surface and no hydrogen of their own. A learned potential cooled each from a melt, at 10 K/ps from 1,900 to 700 K, in a swollen box that it then released, which left it less dense, with wider voids. r²SCAN relaxed the cells to zero pressure, though a cube keeps a shear stress of about 1 GPa, and aged them: it put a vacancy (neutral, and +2) or a proton at each O, or a hydride beside each metal atom, relaxed, undid that and relaxed again, and kept any form that was over 0.04 eV lower with no O–O or metal–metal bond. A wider search can still find lower ones. A sputtered or ALD film isn't made so, and its structure may differ.", "known_errors": "At three sites in r²SCAN with a whole hole, a 3×3×3 mesh in place of the four k-points changed the cross-section by 1% on average, and moved the edge and peaks by at most 0.1 eV, though a faint peak can come or go. No larger cell was tried, and no second code has repeated a spectrum.", "lab_check": "Six measured peaks of crystalline β-Ga₂O₃, In₂O₃ and Mg(OH)₂ were compared with our nearest ones. On the scale that we had fixed beforehand, from the highest peaks of ZnO and MgO, r²SCAN's with a whole hole were 1.0 eV off on average, or 30% of the peaks' spacing, which misses our bar of 15%. That matched different peaks of MgO, so after seeing the spectra we set the scale here on ZnO alone. On it the miss is 0.5 eV (15%) with a whole hole in either functional, which is no fresh test. Half a hole does as well on the oxides, but gives no separate first peak in the hydroxide. The heights weren't checked, and we found no measured spectrum of a film like these or of a defect.", "series": "O K edges: oxygen vacancies in amorphous InGaZnO₄ of low density (4.75 g/cm³)", "cell": {"name": "cell 2, site 135", "atoms_with_no_defect": "In24 Ga24 Zn24 O96", "side_Å": 13.91, "film's_density_g/cm³": 4.75}, "charge": "0", "metals_about_the_vacant_site_in_the_perfect_film": "GaZn2", "atoms_within_4_Å_of_the_defect_or_described_below,_by_their_numbers_in_this_cell,_xyz_in_Å": "the vacant site: 0.00 0.00 0.00; Ga 38: -0.41 0.29 -1.41; Zn 59: -1.38 0.00 0.93; Zn 55: 2.31 1.37 0.69; O 99: 1.17 0.67 -2.46; O 79: 1.07 2.66 0.00; O 80: -0.91 2.07 -2.09; In 9: -1.03 2.91 -0.15; O 138: -1.99 1.89 1.42; O 75: -1.88 -0.62 -2.38; O 120: -2.97 -1.20 0.47; O 90: -1.53 -0.36 2.85; O 88: 2.61 0.11 2.19; O 147: 3.42 0.36 -0.56; Ga 47: -2.90 -1.75 -1.36; Ga 37: 3.01 0.67 -2.33; Ga 25: 0.70 2.45 -2.97", "O": "atom 75", "is": "the most changed O within 4 Å", "neighbours_(and_how_many_O_each_metal_has)": "Ga at 1.84 Å (4 O), Zn at 1.88 Å (3 O), Ga at 1.98 Å (3 O)", "from_the_defect_Å": 3.1, "in_the_perfect_film": "Ga at 1.85 Å (4 O), Ga at 1.89 Å (4 O), Zn at 1.91 Å (3 O)", "moved_from_there_Å": 0.05, "initial-state_shift_in_r²SCAN_eV": 0.67, "of_which_the_change_from_the_perfect_film_eV": -0.58, "absorption_in_the_perfect_film": {"cross-section_in_Mb_at_every_0.5_eV_from_528_eV": {"r²SCAN, whole hole": "0.00 0.00 0.00 0.00 0.00 0.00 0.00 0.01 0.04 0.09 0.29 0.79 1.45 1.69 1.39 1.02 0.77 0.72 0.73 0.73 0.68 0.61 0.57 0.55 0.51 0.50 0.55 0.51 0.42 0.36 0.34 0.31 0.29 0.30 0.31 0.30 0.27 0.28 0.32 0.36 0.37", "r²SCAN, half a hole": "0.00 0.00 0.00 0.00 0.00 0.00 0.00 0.01 0.05 0.11 0.21 0.43 0.83 1.26 1.52 1.47 1.11 0.86 0.89 0.99 0.96 0.83 0.76 0.76 0.72 0.74 0.72 0.63 0.55 0.50 0.44 0.37 0.36 0.38 0.37 0.33 0.31 0.33 0.37 0.38 0.38", "LAK, whole hole": "0.00 0.00 0.00 0.00 0.00 0.00 0.00 0.01 0.04 0.13 0.45 1.05 1.58 1.51 1.12 0.82 0.71 0.73 0.75 0.73 0.65 0.57 0.52 0.50 0.50 0.53 0.56 0.48 0.39 0.34 0.31 0.28 0.27 0.30 0.31 0.29 0.27 0.28 0.32 0.35 0.37"}, "peaks_in_eV_(and_Mb)": {"r²SCAN, whole hole": "534.4 (1.69), 541.1 (0.55)", "r²SCAN, half a hole": "535.2 (1.55), 537.6 (0.99)", "LAK, whole hole": "534.2 (1.62), 540.9 (0.56)"}, "edge_eV": {"r²SCAN, whole hole": 532.93, "r²SCAN, half a hole": 533.12, "LAK, whole hole": 532.75}, "mean_energy_eV": {"r²SCAN, whole hole": 538.39, "r²SCAN, half a hole": 538.85, "LAK, whole hole": 538.3}}, "absorption_with_the_defect": {"cross-section_in_Mb_at_every_0.5_eV_from_528_eV": {"r²SCAN, whole hole": "0.00 0.00 0.00 0.00 0.00 0.00 0.02 0.13 0.29 0.38 0.60 1.01 1.25 1.20 0.98 0.78 0.66 0.62 0.75 0.89 0.83 0.65 0.53 0.48 0.52 0.54 0.48 0.42 0.39 0.39 0.33 0.29 0.30 0.31 0.31 0.30 0.32 0.35 0.36 0.37 0.39", "r²SCAN, half a hole": "0.00 0.00 0.00 0.00 0.00 0.01 0.04 0.12 0.23 0.31 0.48 0.77 1.09 1.27 1.17 0.96 0.75 0.70 0.87 1.10 1.13 0.90 0.72 0.71 0.73 0.68 0.61 0.57 0.55 0.46 0.38 0.37 0.37 0.36 0.34 0.35 0.38 0.40 0.39 0.39 0.41", "LAK, whole hole": "0.00 0.00 0.00 0.00 0.00 0.00 0.05 0.19 0.31 0.44 0.78 1.12 1.13 1.01 0.85 0.68 0.61 0.67 0.84 0.88 0.75 0.58 0.48 0.48 0.53 0.53 0.46 0.40 0.38 0.34 0.28 0.27 0.29 0.31 0.30 0.30 0.31 0.34 0.35 0.37 0.39"}, "peaks_in_eV_(and_Mb)": {"r²SCAN, whole hole": "534.1 (1.26), 537.6 (0.89), 540.3 (0.55)", "r²SCAN, half a hole": "534.5 (1.27), 537.8 (1.16)", "LAK, whole hole": "533.7 (1.16), 537.3 (0.89), 540.2 (0.54)"}, "edge_eV": {"r²SCAN, whole hole": 531.84, "r²SCAN, half a hole": 532.15, "LAK, whole hole": 531.72}, "mean_energy_eV": {"r²SCAN, whole hole": 538.34, "r²SCAN, half a hole": 538.67, "LAK, whole hole": 538.24}}, "change_from_the_perfect_film_eV": {"edge": {"r²SCAN, whole hole": -1.09, "r²SCAN, half a hole": -0.97, "LAK, whole hole": -1.03}, "mean energy": {"r²SCAN, whole hole": -0.06, "r²SCAN, half a hole": -0.18, "LAK, whole hole": -0.06}}, "run_times": ["r²SCAN ground state, with core levels and field gradients, in VASP, 2 runs (167 to 168 atoms): 542 to 651 s each on 16 vCPUs (Intel Xeon).", "r²SCAN single point with a core hole, and its absorption at that density, in VASP, 2 runs (167 to 168 atoms): 2,608 to 3,762 s each on 16 vCPUs (AMD EPYC, Intel Xeon).", "r²SCAN single point with half a core hole, and its absorption at that density, in VASP, 2 runs (167 to 168 atoms): 2,348 to 3,912 s each on 16 vCPUs (AMD EPYC, Intel Xeon).", "LAK single point with a core hole, and its absorption at that density, in VASP, 2 runs (167 to 168 atoms): 2,388 to 2,858 s each on 16 vCPUs (AMD EPYC, Intel Xeon).", "LAK ground state, with core levels and field gradients, in VASP, 2 runs (167 to 168 atoms): 690 to 981 s each on 16 vCPUs (Intel Xeon)."]}